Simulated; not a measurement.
{"formula": "CrVSe3", "space_group": "R-3", "property": "magnetic ground state among collinear orders", "method": {"name": "r²SCAN", "program": "dft", "known_error": "On metals of V to Ni other than oxides and halides in our tests, it told rightly whether a magnet has a net moment or is an antiferromagnet in 82 of 96, made strong magnets' net moments 14% too large on average, and gave moments to 13 of 22 that have no magnetic order. Its competing phases and elements may have used any of our builds. Put on one zero, their energies agreed within 0.13 meV per atom in nine of ten, but about one magnetic run in fifty ended in another state."}, "notes": ["The moments are spins alone, and a site's is that within a sphere whose radius is about 0.4 of its atom's shortest bond.", "The polarisation is averaged over about 0.1 eV.", "Moments that are too large can reverse the polarisation's sign, as they do in iron.", "In our tests r²SCAN made most magnetic metals' net moments too large, a few by over half. A weak moment can be several times too large, and even a large one may not be real."], "caution": "Some of these results are doubtful; see the notes after them.", "values": {"magnetic_order": "ferromagnetic", "kind_of_order_is_decided_in_this_method": true, "net_moment_μB_per_formula_unit": 5.0, "magnetisation_T": 0.58, "site_moments_μB": {"Cr": 3.0, "V": 1.89, "Se": -0.14}, "spin_polarisation_at_fermi_level_percent": 98, "list_of_orders": [{"order": "parallel spins", "energy_meV_per_magnetic_atom": 0}, {"order": "spins opposed in none of the Cr–V pairs at 3.07 Å, 1/3 of the V–V pairs at 3.71 Å, 1/3 of the Cr–V pairs at 4.52 Å, 1/3 at 4.63 Å and 1/3 at 4.69 Å", "energy_meV_per_magnetic_atom": 27}, {"order": "spins opposed in none of the Cr–V pairs at 3.07 Å, 2/3 of the V–V pairs at 3.71 Å, 1/3 of the Cr–V pairs at 4.52 Å, 1/3 at 4.63 Å and 2/3 at 4.69 Å", "energy_meV_per_magnetic_atom": 31}, {"order": "spins opposed in all of the Cr–V pairs at 3.07 Å, none of the V–V pairs at 3.71 Å, none of the Cr–V pairs at 4.52 Å, none at 4.63 Å and all at 4.69 Å", "energy_meV_per_magnetic_atom": 61}, {"order": "Cr opposed to V (spins opposed in all of the Cr–V pairs at 3.07 Å, none of the V–V pairs at 3.71 Å, all of the Cr–V pairs at 4.52 Å, all at 4.63 Å and all at 4.69 Å)", "energy_meV_per_magnetic_atom": 91}]}, "structure": {"cell": {"a": 6.421, "c": 16.946}, "sites": [["Cr", "6c", 0, 0, 0.1578], ["V", "6c", 0, 0, 0.3391], ["Se", "18f", 0.0001, 0.3165, 0.2494]], "relaxed_in": "r²SCAN", "starting_structure": "a calculated one from the Alexandria database"}, "ground_state": {"method": "r²SCAN", "program": "dft", "energy_above_hull_meV_per_atom": 53}, "notes_on_the_results": {"notes": ["By their coarse meshes of k-points, the list's energies can be several meV off.", "The search of magnetic orders also led to another form, with space group P-1 and 20.09 Å³ per atom, which is 3 meV per atom lower. That form is ferromagnetic, with moments of up to 2.99 μB within atomic spheres.", "Another structure of this formula, one from Alexandria in space group P2_1/m, lies 36 meV per atom below the crystal.", "This is the lowest state, but for one that is told of below, found from 17 collinear starts. The list's distances and energies, per Cr or V atom, are from rougher runs with fewer k-points, on the structure relaxed from parallel spins. With the two compared states relaxed and with the full k-points, the best other state (spins opposed in none of the Cr–V pairs at 3.07 Å, 2/3 of V–V at 3.71 Å, 1/3 of Cr–V at 4.52 Å, 1/3 at 4.63 Å and 2/3 at 4.69 Å) lies 18.4 meV per Cr or V atom higher. The list leaves out further states, from +34 up.", "The best other state, which lay at +31 meV per Cr or V atom in the rougher runs, has relaxed into a structure that differs from the ground state's by a strain of up to 3.1% and shifts of up to 0.12 Å. A start with parallel spins that is relaxed from there ends in another form, 3 meV per atom below the one whose results are given here. So the difference between the orders holds a change of structure, and isn't only a coupling of the spins.", "The V ions lie on a symmetry axis and, by a rough count from the net moment, may have their d level partly filled, and no run started from a Jahn–Teller distortion that alternates from ion to ion. So r²SCAN could have missed a gap that needs such a distortion, or an order of the orbitals or charges.", "It isn't a half-metal: the minority spin has a gap of 0.93 eV, but the Fermi level lies 0.06 eV below it.", "The ground state's bands, in r²SCAN, touch or overlap only slightly, and that functional can close a real gap."]}}